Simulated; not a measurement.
{"formula": "Hf2AlSi2", "space_group": "Immm", "property": "dilute substitutional solute", "of": {"solute": "B", "on_the_site_of": "Si"}, "method": {"name": "r²SCAN supercell, relaxed in a fixed cell and corrected for its strain", "program": "dft", "known_error": "In pure non-magnetic metals, plain r²SCAN missed 22 measured heats of solution by 0.13 eV on average and up to 0.5, 32 changes of volume by 0.6 Å³ and up to 3.8, with transition metals' the worst, and 18 bindings with a vacancy by 0.07 eV and up to 0.2, and all three heats at saturation were 0.3 to 0.7 eV too high; no compound was checked."}, "notes": ["One atom of B took the place of one of Si in a supercell of 60 atoms that repeats every 9.5 Å, and the atoms were relaxed in the fixed cell.", "The values leave out spin–orbit coupling."], "structure": {"cell": {"a": 3.844, "b": 5.566, "c": 7.751}, "sites": [["Hf", "4i", 0, 0, 0.2915], ["Al", "2b", 0, 0.5, 0.5], ["Si", "4g", 0, 0.2867, 0]], "relaxed_in": "r²SCAN", "starting_structure": "a calculated one from the Alexandria database"}, "values": {"replaces": "Si", "heat_of_solution_from_its_element_eV": 0.24, "chemical_potential_of_the_replaced_atom_for_that_heat_from_its_element_eV": 0.0, "heat_of_solution_at_saturation_eV": 0.99, "change_of_volume_Å3_per_solute_atom": -8.2}, "ground_state": {"method": "r²SCAN", "program": "dft", "energy_above_hull_meV_per_atom": 15, "magnetic_order": "none"}, "notes_on_the_results": {"notes": ["Its heat of solution on Si is 0.24 eV, counted from α-rhombohedral B (space group R-3m). That is for the growth of the host that favours the solute most, with a chemical potential, counted from the element at 0 K, of 0.00 eV for Si, in equilibrium with elemental Si. At saturation the heat on Si is 0.99 eV, with chemical potentials, counted from the elements at 0 K, of −0.75 eV for B and 0.00 eV for Si, in equilibrium with elemental Si, solid HfSi from the Materials Project and solid HfB₂ from the Materials Project. The higher the heat at saturation, the less dissolves there. The other elements' sites weren't calculated, and may be cheaper.", "Relaxing moves the nearest atoms: 1 Si by 0.15 Å inwards; 2 Al by 0.20 Å inwards; 6 Hf by 0.05 Å inwards. The B ends 0.09 Å off the site, and as nearest neighbours has 1 Si at 2.14 Å, 2 Al at 2.35 Å and 6 Hf at 2.70 to 2.77 Å. By the cell's stress and the host's bulk modulus, each atom of B would shrink the crystal by 8.2 Å³, or 49% of a mean atom's volume. For the fixed cell's strain, 0.02 eV has been taken off its energy there. This state has no moments, and no run started with one on the solute.", "No site between the atoms was calculated, and B usually prefers one in a metal. The cell was relaxed again after the B had been pushed 0.3 Å off its place, so that no symmetry could hold it. That gained no more than 0.02 eV. A lower form may still have been missed. Zero-point motion and the entropy of vibrations are left out."]}, "run_times": {"this_property": ["Choice of a supercell: 2 s on 16 vCPUs (AMD EPYC).", "r²SCAN single point, 3 runs (5 atoms, 1,728 k-points): 14 to 28 s each on 4 vCPUs (Intel Xeon), summing to 69 s.", "r²SCAN single point (60 atoms, 144 k-points): 2.8 min on 16 vCPUs (Intel Xeon).", "r²SCAN relaxation in a fixed cell, 3 runs (60 atoms, 16 k-points): from 36 s (4 steps) to 98 s (5 steps) on 16 vCPUs (Intel Xeon), summing to 3.2 min.", "Together these used 1.7 vCPU-hours.", "Its runs, timed or not, include those on the perfect crystal, but not any shared ones behind its elements' energies and its competing phases."]}}